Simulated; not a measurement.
{"formula": "Ca5MnO6", "space_group": "C2/m", "property": "band gap and magnetic moments under pressure", "method": {"name": "r²SCAN+U (U = 1.7 eV on Mn), from cells of slightly less and more volume with the shape and atoms relaxed, at 0 K", "program": "dft", "known_error": "In our tests of r²SCAN on nine mostly stiff crystals without moments, the gap's dE/d ln V was on average 1.0 eV from the measured one and its dE/dP 7 meV per GPa, though a soft crystal's error per GPa can be many times that, and those tests say nothing of a magnet's slopes."}, "notes": ["The remaining notes are on the crystal's structure and ground state.", "In our tests on oxides of divalent Mn or Ni, the gap in r²SCAN with a U was mostly too narrow, by up to 1.8 eV.", "r²SCAN+U can choose the wrong magnetic order, or give one to a crystal that really has none."], "caution": "The crystal's structure or ground state is in some doubt; see the notes after the results.", "values": {"gap_slope_with_pressure_meV_per_GPa": -31.1, "gap_slope_with_log_volume_eV": 3.8, "least_direct_gap_slope_with_log_volume_eV": 3.89, "log_moment_slope_with_log_volume": 0.01, "hydrostatic_bulk_modulus_GPa": 122}, "structure": {"cell": {"a": 5.801, "b": 10.053, "c": 5.796, "beta": 109.44}, "sites": [["Ca", "2a", 0, 0, 0], ["Ca", "4g", 0, 0.3353, 0], ["Ca", "4h", 0, 0.167, 0.5], ["Mn", "2d", 0, 0.5, 0.5], ["O", "4i", 0.2557, 0, 0.745], ["O", "8j", 0.2459, 0.3367, 0.7474]], "relaxed_in": "r²SCAN+U (U = 1.7 eV on Mn)", "starting_structure": "a calculated one from the Alexandria database"}, "ground_state": {"method": "r²SCAN+U", "program": "dft", "energy_above_hull_meV_per_atom": 15, "band_gap_eV": 3.49, "magnetic_order": "antiferromagnetic", "kind_of_order_is_decided_in_this_method": false}, "notes_on_the_results": {"notes": ["With 2% less and more volume (steps of 0.02 in ln V), and the shape and atoms relaxed, in the same magnetic order, the pressure changes by +2.55 and −2.34 GPa, which is a bulk modulus of 122 GPa. Each 1% of volume changes a by 0.33%, b by 0.34% and c by 0.33%, and the angles too.", "The r²SCAN+U gap changes by −78 meV when squeezed and by +74 meV when stretched, so dE/d ln V is 3.80 eV and dE/dP is −31.1 meV per GPa.", "The least direct gap changes by −80 meV when squeezed and by +76 meV when stretched, so its dE/d ln V is 3.89 eV and its dE/dP is −31.8 meV per GPa.", "The integral of the spin density's size, which is 0.42 μB per atom, changes by −0.03% when squeezed and by +0.02% when stretched, so d ln m/d ln V is 0.01.", "The remaining notes are on the crystal's structure and ground state.", "The magnetic order is undecided, since the lowest states are too close to rank with confidence.", "The gap depends on the order: in r²SCAN+U and on the same k-points, another state, with a net moment of 5.0 μB per formula unit, has a gap that is 0.36 eV narrower."]}, "run_times": {"this_property": ["r²SCAN+U relaxation in a fixed cell, 7 runs (24 atoms, 147 k-points, spin-polarised): from 23 s (1 step) to 99 s (4 steps) on 16 vCPUs, summing to 6.4 min.", "r²SCAN+U single point with band energies, 3 runs (24 atoms, 147 k-points, bands at 41 k-points, spin-polarised): 31 to 48 s each on 16 vCPUs, summing to 1.9 min.", "Together these used 2.2 vCPU-hours."]}}